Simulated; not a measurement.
{"formula": "Y3ScRh8", "space_group": "R3m", "property": "electric field gradients and quadrupole couplings", "method": {"name": "r²SCAN", "program": "dft", "known_error": "In our tests on 74 crystals, 83 quadrupole couplings of various elements lay typically 10% from the measured ones, and within 25% four times in five, though small ones can be far off."}, "notes": ["The gradients are for atoms at rest. Vzz is the tensor's principal value of largest size. A coupling is the size of eQVzz/h, for the isotope's tabulated quadrupole moment Q (Stone, IAEA, INDC(NDS)-0833, 2021). A site's number counts its element's sites in the structure's order."], "structure": {"cell": {"a": 5.267, "c": 25.818}, "sites": [["Y", "3a", 0, 0, 0], ["Y", "3a", 0, 0, 0.126], ["Y", "3a", 0, 0, 0.5036], ["Sc", "3a", 0, 0, 0.6277], ["Rh", "3a", 0, 0, 0.3139], ["Rh", "3a", 0, 0, 0.814], ["Rh", "9b", 0.1672, 0.8328, 0.3963], ["Rh", "9b", 0.1666, 0.8334, 0.8984]], "relaxed_in": "r²SCAN", "starting_structure": "a calculated one from the Alexandria database"}, "values": {"sites": {"Y1": {"Vzz_1e21_V_per_m2": 0.54, "asymmetry": 0.0}, "Y2": {"Vzz_1e21_V_per_m2": 0.29, "asymmetry": 0.0}, "Y3": {"Vzz_1e21_V_per_m2": -0.23, "asymmetry": 0.0}, "Sc": {"Vzz_1e21_V_per_m2": -0.27, "asymmetry": 0.0, "Vzz_axis": "along c (towards a neighbouring Y)", "isotope": "45Sc", "quadrupole_coupling_size_MHz": 1.45, "highest_NQR_line_MHz": 0.311}, "Rh1": {"Vzz_1e21_V_per_m2": -4.81, "asymmetry": 0.0}, "Rh2": {"Vzz_1e21_V_per_m2": -6.06, "asymmetry": 0.0}, "Rh3": {"Vzz_1e21_V_per_m2": -5.47, "asymmetry": 0.05}, "Rh4": {"Vzz_1e21_V_per_m2": -5.4, "asymmetry": 0.06}}}, "ground_state": {"method": "r²SCAN", "program": "dft", "energy_above_hull_meV_per_atom": 19, "magnetic_order": "none"}, "notes_on_the_results": {"notes": ["At Y1, Y2, Y3, Rh1, Rh2, Rh3 and Rh4, a coarser mesh of k-points may change the gradient by up to a quarter, or by 0.04 × 10²¹ V/m² where it is small."]}, "run_times": {"this_property": ["r²SCAN single point with electric field gradients (12 atoms, 864 k-points): 11 s on 16 vCPUs (AMD EPYC).", "r²SCAN single point with electric field gradients (12 atoms, 500 k-points): 78 s on 4 vCPUs (Intel Xeon).", "Together these used 8.1 vCPU-minutes."]}}